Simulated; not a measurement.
{"formula": "C8H10N2O3", "space_group": "Cc", "property": "effective masses", "method": {"name": "r²SCAN+rVV10 without spin–orbit coupling or phonons, as the bare bands' conductivity masses, averaged over each edge's carriers at 300 K", "program": "The DFT code and BoltzTraP2 26.3.1"}, "notes": ["A carrier's mass is the harmonic mean over directions.", "The distance to the next band is the least at one k-point, among the states within 0.1 eV of the edge.", "Coordinates of k are in the reciprocal axes of the conventional cell.", "The remaining notes are on the crystal's structure and ground state.", "In a crystal of molecules, the gap in r²SCAN+rVV10 was typically 35 to 45% narrower than by G₀W₀ in our tests."], "values": {"electron_mass_mₑ": 4.4, "electron_masses_by_direction_mₑ": {"at 7° from the normal to the bc plane": 2.2, "along b": 5.9, "at 7° from c": 17}, "electron_density_of_states_mass_mₑ": 4.8, "effective_density_of_conduction_states_at_300_K_per_cm3": 2.7e+20, "conduction_bottom_at": "zone-boundary point k = (1, 0, 0)", "distance_to_the_next_conduction_band_eV": 0.0, "hole_mass_mₑ": 6.3, "hole_masses_by_direction_mₑ": {"at 12° from the normal to the bc plane": 3.0, "along b": 11, "at 12° from c": 20}, "hole_density_of_states_mass_mₑ": 6.4, "effective_density_of_valence_states_at_300_K_per_cm3": 4e+20, "valence_top_at": "zone-boundary point k = (1, 0, 0)", "distance_to_the_next_valence_band_eV": 0.0}, "structure": {"cell": {"a": 13.727, "b": 8.477, "c": 8.012, "beta": 116.4}, "sites": [["C", "4a", 0, 0.0879, 0], ["C", "4a", 0.0083, 0.4231, 0.4257], ["C", "4a", 0.0742, 0.3137, 0.5848], ["C", "4a", 0.1081, 0.1166, 0.0255], ["C", "4a", 0.1907, 0.2035, 0.1573], ["C", "4a", 0.2494, 0.0864, 0.9702], ["C", "4a", 0.2575, 0.3986, 0.7152], ["C", "4a", 0.2822, 0.1833, 0.1209], ["H", "4a", 0.0273, 0.2691, 0.6545], ["H", "4a", 0.0578, 0.4685, 0.3612], ["H", "4a", 0.1063, 0.2143, 0.539], ["H", "4a", 0.1863, 0.2683, 0.2696], ["H", "4a", 0.2887, 0.0386, 0.8911], ["H", "4a", 0.3145, 0.4645, 0.4543], ["H", "4a", 0.3619, 0.2349, 0.1955], ["H", "4a", 0.4391, 0.1412, 0.8205], ["H", "4a", 0.4779, 0.3604, 0.6034], ["H", "4a", 0.4776, -0.023, 0.9744], ["O", "4a", 0.1437, 0.0449, 0.9099], ["O", "4a", 0.1643, 0.3972, 0.7303], ["O", "4a", 0.2712, 0.3352, 0.5898], ["N", "4a", 0.3347, 0.4792, 0.8602], ["N", "4a", 0.434, 0.4995, 0.3652]], "relaxed_in": "r²SCAN+rVV10", "starting_structure": "a measured one from the Crystallography Open Database"}, "ground_state": {"method": "r²SCAN+rVV10", "program": "dft", "energy_above_hull_meV_per_atom": 275, "magnetic_order": "none"}, "notes_on_the_results": {"notes": ["The remaining notes are on the crystal's structure and ground state.", "Its volume ends 11% smaller and its cell's b ends 9% shorter than in the measured structure from which it began. The calculation leaves out thermal and zero-point expansion."], "on_the_method": {"known_error": "We have no test on crystals of molecules or on bands as narrow as its electrons' and holes', whose masses depend strongly on the functional, and whose real carriers often hop as small polarons."}}, "run_times": {"this_property": ["r²SCAN+rVV10 single point with band energies, 5 runs (46 atoms, 24 k-points): from 13 s (bands at 39 k-points) to 62 s (bands at 320 k-points) on 16 vCPUs, summing to 3.2 min.", "BoltzTraP2, band interpolation and Boltzmann transport (46 atoms, 4 bands, 404 irreducible k-points): 5 s on 4 vCPUs (AMD EPYC).", "Together these used 52 vCPU-minutes."]}}